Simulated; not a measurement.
{"material": "amorphous SnO₂", "defect": "holes trapped by the film itself, singly and as a closed-shell pair", "method": "These results are calculated by density functional theory, in the hybrid HSE06 unless a key names another functional. The film is modelled by 6 periodic cells, with no surface, which were chosen from 8 for a low energy and a wide gap. First the learned potential PET-MAD-S 1.6 quenched them from the melt at about 60 K/ps, with springs to keep hot anions from pairing. r²SCAN then aged each by keeping whichever of over 100 local disturbances lowered it, and r²SCAN+rVV10 relaxed it to zero stress. Plain r²SCAN then relaxed its atoms once more. Each site is one cell, with the deepest trap that was found in it at each charge. A pair can lie elsewhere than a single carrier, or switch several bonds, so U needn't be one trap's. Our plane-wave PAW DFT code relaxed each charge at fixed volume and spin, first in r²SCAN (500 eV) from distorted starts and from the neighbouring charges' structures, and then in HSE06 (450 eV) from the best of those, at the k-point (¼, ¼, ¼), with Γ too for the band edges. Spin–orbit coupling and zero-point motion are left out. Charged cells have Kumagai and Oba's correction, and vertical levels that of Gake et al., both in our own code, with the film's dielectric constants from perturbation theory in r²SCAN, at Γ in one to three of its cells.", "known_error": "In our tests, mostly on vacancies, H and main-group guests in oxides and nitrides, a site's thermodynamic level in HSE06 moved by 0.05 eV in VASP at the same structures (root mean square), by 0.2 in a cell four times as large, and by 0.2 with 60% more starts, which moved a mean of six sites by 0.1. Most hardly moved, and a few by 1 eV or more. Those starts moved HSE06's vertical levels by 0.4 eV, and formation energies in both HSE06 and r²SCAN by 0.2, apart from two sites in Si₃N₄. Where we compared them, HSE06's gaps of such cells lay from about 1.5 eV under measured ones (SiO₂ and AlN) to about 1 over (Nb₂O₅), so whether a level near an edge is in a real film's gap isn't settled.", "check_against_measurements": "In HSE06, eleven vertical levels in amorphous oxides were 0.9 eV from measured absorption, photoemission and detrapping energies (root mean square), which misses our bar of 0.6, though an absorption also has the attraction that these leave out. The error in a change was 1.2 eV, against 2.1 for predicting none. HSE06's thermodynamic levels in two silicate glasses failed against redox potentials in melts: under 80% of pairs were in order, and changes were worse than predicting none. A melt compensates each charge and these cells don't, and the errors follow the defect's charge, by about 1 eV for each unit.", "definitions": "A level is the Fermi level at which two relaxed charges are equal in energy, whatever barrier lies between them. A vertical level keeps the atoms of its first charge, and has no attraction between electron and hole. Each method's edges are its own highest filled and lowest empty levels of the same cell with nothing added. They can be tail states, and they and the film's own traps can lie on the miscoordinated atoms that a fast quench leaves. U is the level at which a charge gains an electron less that at which it loses one. A carrier counts as spread if under about half of it lies in a sphere of 15 atoms' volume. So small a cell can't hold a shallow, hydrogen-like state. A state with no unpaired electron is spin-restricted. Each method has its own state of each charge, which is the lowest that it found, except that one with a spread carrier has to be 0.7 eV lower to count. Charges that weren't tried can be lower, as the film itself can trap further carriers. A bond is any contact within 0.45 Å of the covalent radii's sum that no third atom bridges at over 80°. An atom's spin or share is that in its Voronoi cell.", "charges_tried": ["+2", "+1", "0"], "site": "1 of 6", "the_host_cells_atoms_by_number_of_bonds_in_r2scan": {"O": {"2": 5, "3": 62, "4": 3}, "Sn": {"5": 4, "6": 29, "7": 2}}, "structure_before_relaxing_made_from_the_r2scan_host": {"lattice_angstrom": [[10.602, -0.053, 0.239], [-0.054, 11.12, -0.264], [0.242, -0.263, 10.924]], "positions_angstrom": {"O1": [1.65, 2.74, 5.68], "O2": [2.66, 5.49, 4.96], "O3": [7.41, 0.37, 5.89], "O4": [7.92, 1.94, 10.71], "O5": [7.89, 7.02, 9.37], "O6": [4.14, 10.23, 9.63], "O7": [2.91, 3.25, 3.35], "O8": [1.44, 6.96, 2.18], "O9": [3.65, 5.37, 1.95], "O10": [7.03, 9.07, 6.51], "O11": [3.47, 8.07, 3.47], "O12": [10.65, 2.33, 10.8], "O13": [3.92, 4.09, 7.29], "O14": [6.04, 5.16, 8.95], "O15": [4.78, 7.56, 8.81], "O16": [5.11, 10.48, 3.61], "O17": [9.92, 7.52, 5.98], "O18": [1.2, 3.6, 8.35], "O19": [5.1, 0.08, 7.73], "O20": [2.6, 2.43, 0.7], "O21": [1.76, 8.04, 5.67], "O22": [6.8, 9.24, 9.36], "O23": [4.66, 9.25, 1.39], "O24": [6.0, 4.23, 0.2], "O25": [6.29, 0.24, 0.86], "O26": [1.23, 9.69, 3.37], "O27": [10.28, 8.67, 0.26], "O28": [3.11, 0.75, 3.04], "O29": [4.24, 9.07, 6.22], "O30": [2.21, -0.26, 6.39], "O31": [0.73, 4.78, 10.64], "O32": [10.18, 0.69, 7.74], "O33": [8.98, 3.09, 8.54], "O34": [6.59, 1.6, 3.68], "O35": [6.72, 6.08, 1.84], "O36": [3.02, 1.63, 8.25], "O37": [5.17, 6.5, 6.67], "O38": [0.28, 1.32, 3.95], "O39": [4.67, 1.36, 5.63], "O40": [7.97, 6.03, 4.22], "O41": [9.54, 6.23, 1.57], "O42": [0.48, 0.4, 1.63], "O43": [7.64, 8.59, 0.93], "O44": [5.81, 3.66, 4.88], "O45": [5.17, 2.55, 1.91], "O46": [4.93, 7.05, 0.31], "O47": [6.6, 2.84, 7.31], "O48": [5.47, 1.95, 9.53], "O49": [8.61, 4.67, 10.46], "O50": [2.73, 6.84, 10.25], "O51": [7.82, 0.35, 8.64], "O52": [9.52, 8.58, 3.3], "O53": [3.47, 4.07, 9.98], "O54": [8.45, 3.22, 2.33], "O55": [2.49, 6.27, 7.48], "O56": [9.6, 10.63, 10.35], "O57": [7.67, 5.95, 6.82], "O58": [8.22, 11.07, 2.39], "O59": [10.66, 5.15, 7.08], "O60": [10.64, 6.65, 9.26], "O61": [1.75, 9.07, 8.59], "O62": [0.66, 3.79, 2.19], "O63": [6.53, 8.31, 3.24], "O64": [2.26, 9.52, 0.71], "O65": [1.62, 0.42, 9.66], "O66": [8.85, 3.56, 5.44], "O67": [9.93, 10.46, 5.32], "O68": [9.52, 8.97, 8.14], "O69": [0.2, 5.81, 4.02], "O70": [4.99, 6.31, 4.19], "Sn71": [1.95, 5.13, 3.09], "Sn72": [6.92, 5.88, 10.75], "Sn73": [9.34, 5.52, 5.63], "Sn74": [7.15, 1.9, 1.73], "Sn75": [8.64, 10.34, 6.86], "Sn76": [3.64, 7.3, 5.5], "Sn77": [6.51, 9.97, 2.09], "Sn78": [0.96, 10.14, 10.61], "Sn79": [3.13, 9.88, 2.65], "Sn80": [7.07, 3.28, 9.33], "Sn81": [10.19, 4.69, 9.04], "Sn82": [4.15, 3.81, 0.77], "Sn83": [4.93, 7.07, 2.36], "Sn84": [4.71, 2.22, 7.49], "Sn85": [6.59, 7.56, 7.84], "Sn86": [0.79, 0.98, 5.91], "Sn87": [2.92, 10.64, 7.94], "Sn88": [4.02, 8.39, 10.51], "Sn89": [3.98, 5.65, 8.75], "Sn90": [5.54, 10.44, 5.61], "Sn91": [6.33, 5.49, 5.34], "Sn92": [4.56, 2.13, 3.8], "Sn93": [0.55, 7.86, 4.03], "Sn94": [9.67, 4.19, 1.18], "Sn95": [8.71, 8.8, 10.06], "Sn96": [9.99, 10.62, 3.24], "Sn97": [6.08, -0.03, 9.67], "Sn98": [1.54, 1.96, 2.46], "Sn99": [2.0, 2.49, 9.81], "Sn100": [9.46, 1.25, 9.55], "Sn101": [8.16, 7.27, 2.6], "Sn102": [7.34, 2.36, 5.42], "Sn103": [0.69, 6.99, 0.25], "Sn104": [2.0, 4.42, 6.6], "Sn105": [0.64, 7.77, 7.4]}}, "gap_in_hse06_ev": 2.41, "gap_in_r2scan_ev": 1.31, "levels": [{"charges": "+2/+1", "above_valence_edge_in_hse06_ev": 1.61, "below_conduction_edge_in_hse06_ev": 0.81, "above_valence_edge_in_r2scan_ev": 0.45}, {"charges": "+1/0", "above_valence_edge_in_hse06_ev": 0.86, "below_conduction_edge_in_hse06_ev": 1.55, "above_valence_edge_in_r2scan_ev": 0.08}, {"charges": "+2/0", "above_valence_edge_in_hse06_ev": 1.23, "below_conduction_edge_in_hse06_ev": 1.18, "above_valence_edge_in_r2scan_ev": 0.26}], "vertical_levels": [{"from_charge": "+1", "to_charge": "0", "above_valence_edge_in_hse06_ev": 2.41, "below_conduction_edge_in_hse06_ev": 0.01}], "u_by_charge_in_hse06_ev": {"+1": -0.74}, "states_in_hse06": [{"charge": "+2", "unpaired_electrons": 0, "carriers": "bound", "lowest_of_the_charges_tried_at_fermi_levels": "below 1.23 eV", "correction_included_in_hse06_ev": 0.37, "new_bonds_between_anions": ["O29–O30 at 1.45 Å"], "trapped_pairs": [{"what": "two holes, in a new bond", "mainly_on": [{"atom": "O29", "bonds": "O at 1.45, Sn at 2.07, Sn at 2.18 Å"}, {"atom": "O30", "bonds": "O at 1.45, Sn at 2.04 Å"}]}], "other_minima": [{"uncorrected_energy_over_this_in_hse06_ev": 0.44, "unpaired_electrons": 0}], "unpaired_electrons_tried_in_either_method": [0], "starts": {"HSE06": 2, "r²SCAN": 17}, "largest_force_ev_per_angstrom": 0.01, "relaxed_positions_of_atoms_that_moved_over_0.15_angstrom": {"O3": [7.35, 0.42, 6.03], "O6": [4.12, 10.38, 9.83], "O10": [6.93, 9.14, 6.63], "O14": [5.84, 5.77, 8.81], "O15": [4.43, 7.91, 8.7], "O24": [5.89, 4.38, -0.18], "O29": [4.03, 9.21, 6.12], "O30": [3.03, -0.92, 6.46], "O33": [9.1, 2.96, 8.56], "O37": [5.31, 6.89, 6.43], "O38": [0.26, 1.39, 3.78], "O45": [5.32, 2.72, 1.93], "O49": [8.55, 4.68, 10.28], "O57": [7.73, 5.47, 6.71], "O59": [10.65, 4.99, 6.98], "O60": [10.68, 6.63, 9.12], "O66": [9.08, 2.97, 5.56], "O67": [9.74, 10.75, 5.26], "O70": [4.91, 6.12, 4.1], "Sn72": [6.91, 5.97, 10.62], "Sn74": [7.25, 1.84, 1.83], "Sn80": [7.24, 3.13, 9.38], "Sn85": [6.32, 7.72, 8.03], "Sn86": [-0.07, 1.69, 5.74], "Sn87": [2.96, 10.7, 8.18], "Sn89": [3.81, 5.78, 8.84]}}, {"charge": "+1", "unpaired_electrons": 1, "carriers": "bound", "correction_included_in_hse06_ev": 0.13, "atoms_with_most_spin": [{"atom": "O8", "spin": 0.86, "bonds": "Sn at 2.09, Sn at 2.15 Å"}], "other_minima": [{"uncorrected_energy_over_this_in_hse06_ev": 0.12, "unpaired_electrons": 1}, {"uncorrected_energy_over_this_in_hse06_ev": 0.23, "unpaired_electrons": 1}, {"uncorrected_energy_over_this_in_hse06_ev": 0.25, "unpaired_electrons": 1}], "unpaired_electrons_tried_in_either_method": [1], "starts": {"HSE06": 6, "r²SCAN": 9}, "largest_force_ev_per_angstrom": 0.018, "relaxed_positions_of_atoms_that_moved_over_0.15_angstrom": {"O8": [1.4, 6.81, 1.94], "O17": [9.93, 7.48, 6.2], "O29": [4.33, 9.02, 6.08], "O55": [2.41, 6.18, 7.58], "O59": [10.62, 5.0, 7.02], "O67": [10.01, 10.26, 5.36], "O69": [0.27, 6.1, 4.0], "Sn93": [0.41, 8.15, 4.37], "Sn103": [0.64, 6.94, 0.0], "Sn105": [0.72, 7.78, 7.53]}}, {"charge": "0", "unpaired_electrons": 0, "lowest_of_the_charges_tried_at_fermi_levels": "above 1.23 eV", "unpaired_electrons_tried_in_either_method": [0], "starts": {"HSE06": 2, "r²SCAN": 3}, "largest_force_ev_per_angstrom": 0.013}]}